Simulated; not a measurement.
{"formula": "Rb5NaAs2", "space_group": "P6_3/mmc", "property": "Bader charges", "method": {"name": "r²SCAN+rVV10, with Bader's analysis of the density", "program": "our DFT code", "known_error": "In our tests on over 100 crystals, our DFT code's and VASP's mean charges of an element differed by 0.01 e in the median, and by about 0.3 e at most, in perchlorates, where our DFT code's match a calculation with all the electrons."}, "notes": ["A Bader charge is not an oxidation state: in a salt it's usually smaller, and in an alloy it also counts how the atoms share the space.", "Our own script averages the atoms' charges, and gives any maximum of the density on a bond between two like atoms of a non-metal or metalloid to those atoms."], "caution": "The crystal's structure or ground state is in some doubt; see the notes after the results.", "structure": {"cell": {"a": 6.074, "c": 20.673}, "sites": [["Rb", "2c", "1/3", "2/3", 0.25], ["Rb", "4e", 0, 0, 0.1237], ["Rb", "4f", "1/3", "2/3", 0.0519], ["Na", "2d", "1/3", "2/3", 0.75], ["As", "4f", "1/3", "2/3", 0.6177]], "relaxed_in": "r²SCAN+rVV10", "starting_structure": "a calculated one from the Alexandria database"}, "values": {"mean_charges_e": {"Rb": 0.67, "Na": 0.7, "As": -2.03}, "mean_basin_volumes_Å3": {"Rb": 35.7, "Na": 14.4, "As": 67.9}}, "ground_state": {"method": "r²SCAN+rVV10", "program": "our DFT code", "energy_above_hull_meV_per_atom": 39, "magnetic_order": "none"}, "notes_on_the_results": {"notes": ["The remaining notes are on the crystal's structure and ground state.", "In r²SCAN+rVV10, a gap as narrow as this crystal's is often half the real one, or less."]}, "run_times": {"this_property": ["Our DFT code, r²SCAN+rVV10 single point with Bader charges (16 atoms, 72 k-points): 66 s on 4 vCPUs (Intel Xeon)."]}}